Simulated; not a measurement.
{"formula": "NaSr3TaO6", "space_group": "R-3c", "property": "phonon spectrum", "method": {"name": "harmonic phonons by finite displacements in r²SCAN", "program": "The DFT code for the forces and phonopy 4.13 for the interpolation, with our own scripts for the force constants and sums", "known_error": "In our tests of r²SCAN on insulators without moments, the highest optical frequency at Γ, without any longitudinal shift, was typically 1.3% from the measured one (91 crystals) and the entropy at 298 K 1.2% (62), with nine in ten within about 6 and 4%, but one soft polar mode was 30% too low."}, "notes": ["The force constants are from frozen waves at 4 distinct wavevectors, on a superlattice that is at least 13 Å across.", "The LO–TO splitting is from Born charges and ε∞ found by perturbation theory with r²SCAN.", "The sums over the modes are given whether or not the crystal survives to each temperature, and leave out anharmonicity and thermal expansion.", "An instability between the calculated wavevectors could be missed, as could a weak one to a uniform strain.", "The Debye temperature is that of a Debye spectrum with the same mean frequency, and can lie far from the usual one, which rests on the sound waves.", "The dispersion's lines are in the reciprocal axes of the conventional cell, and run from Γ up to the wave that doubles the primitive cell. A point with * is interpolated, which is least sure for the lowest branches, and can make a real mode imaginary. At ζ = 0 the longitudinal modes have their shift for that direction.", "Wavevectors q are in the reciprocal axes of the conventional cell.", "The values leave out spin–orbit coupling.", "The remaining notes are on the crystal's structure and ground state.", "In a wide-gap oxide of Ti, V, Nb, Ta, Mo or W, the gap in r²SCAN is typically 0 to 15% below the measured edge of absorption, by our tests."], "structure": {"cell": {"a": 9.789, "c": 11.582}, "sites": [["Na", "6a", 0, 0, 0.25], ["Sr", "18e", 0.3509, 0, 0.25], ["Ta", "6b", 0, 0, 0], ["O", "36f", 0.0257, 0.1789, 0.4006]], "relaxed_in": "r²SCAN", "starting_structure": "a calculated one from the Materials Project"}, "values": {"has_imaginary_modes": false, "highest_frequency_cm-1": 729, "optical_frequencies_at_gamma_cm-1": [94, 94, 95, 112, 114, 117, 117, 118, 118, 124, 140, 140, 154, 154, 154, 156, 156, 171, 172, 175, 175, 187, 197, 197, 199, 199, 214, 219, 220, 220, 231, 231, 263, 263, 275, 289, 289, 300, 300, 307, 313, 336, 368, 368, 390, 390, 391, 395, 412, 412, 430, 467, 474, 474, 522, 525, 525, 543, 543, 583, 583, 722, 724], "frequencies_at_zone_boundary_cm-1": {"q = (1/2, 0, 1/2)": [68, 68, 76, 76, 99, 99, 109, 109, 115, 115, 126, 126, 131, 131, 137, 137, 139, 139, 160, 160, 175, 175, 176, 176, 187, 187, 196, 196, 203, 203, 222, 222, 226, 226, 258, 258, 276, 276, 292, 292, 320, 320, 325, 325, 336, 336, 386, 386, 401, 401, 413, 413, 424, 424, 486, 486, 501, 501, 531, 531, 565, 565, 613, 613, 725, 725], "q = (0, 1/2, 1)": [72, 77, 87, 87, 88, 106, 108, 108, 110, 113, 118, 118, 129, 131, 147, 149, 150, 155, 156, 163, 164, 172, 176, 181, 184, 185, 189, 192, 194, 196, 208, 215, 230, 247, 252, 260, 265, 280, 286, 296, 305, 312, 314, 339, 339, 341, 380, 385, 401, 403, 409, 414, 424, 441, 474, 489, 509, 512, 528, 533, 579, 580, 584, 617, 725, 728], "q = (0, 0, 3/2)": [83, 83, 95, 95, 95, 95, 117, 117, 117, 117, 123, 123, 131, 131, 131, 131, 148, 148, 162, 162, 173, 173, 173, 173, 183, 183, 183, 183, 200, 200, 214, 214, 214, 214, 284, 284, 284, 284, 285, 285, 321, 321, 339, 339, 339, 339, 362, 362, 408, 408, 408, 408, 429, 429, 504, 504, 504, 504, 541, 541, 583, 583, 583, 583, 728, 728]}, "dispersion_cm-1": {"(ζ, 0, 0)": {"ζ = 0": [0, 0, 0, 94, 95, 95, 112, 114, 117, 118, 118, 118, 124, 140, 140, 154, 154, 155, 156, 156, 171, 172, 175, 187, 196, 197, 199, 199, 214, 218, 219, 220, 220, 231, 231, 263, 263, 275, 289, 292, 300, 307, 313, 336, 360, 368, 390, 390, 391, 395, 412, 412, 430, 433, 467, 474, 481, 522, 525, 543, 543, 583, 583, 644, 722, 724], "ζ = 3/4*": [74, 77, 78, 84, 96, 99, 107, 108, 114, 117, 119, 122, 130, 136, 141, 142, 145, 145, 160, 162, 168, 175, 175, 177, 179, 179, 192, 194, 198, 202, 205, 206, 230, 239, 258, 271, 273, 286, 294, 297, 312, 314, 315, 330, 334, 341, 377, 390, 391, 406, 416, 416, 418, 437, 482, 484, 504, 523, 525, 537, 571, 576, 590, 615, 725, 728], "ζ = 3/2": [72, 77, 87, 87, 88, 106, 108, 108, 110, 113, 118, 118, 129, 131, 147, 149, 150, 155, 156, 163, 164, 172, 176, 181, 184, 185, 189, 192, 194, 196, 208, 215, 230, 247, 252, 260, 265, 280, 286, 296, 305, 312, 314, 339, 339, 341, 380, 385, 401, 403, 409, 414, 424, 441, 474, 489, 509, 512, 528, 533, 579, 580, 584, 617, 725, 728]}, "(ζ, ζ, 0)": {"ζ = 0": [0, 0, 0, 94, 95, 95, 112, 114, 117, 118, 118, 118, 124, 140, 140, 154, 154, 155, 156, 156, 171, 172, 175, 187, 196, 197, 199, 199, 214, 218, 219, 220, 220, 231, 231, 263, 263, 275, 289, 292, 300, 307, 313, 336, 360, 368, 390, 390, 391, 395, 412, 412, 430, 433, 467, 474, 481, 522, 525, 543, 543, 583, 583, 644, 722, 724], "ζ = 1/3*": [62, 64, 85, 91, 93, 102, 108, 109, 117, 118, 120, 120, 124, 130, 135, 138, 151, 155, 158, 165, 170, 176, 180, 182, 183, 184, 190, 193, 201, 203, 205, 217, 228, 242, 257, 260, 263, 278, 292, 296, 310, 312, 321, 325, 339, 344, 383, 393, 394, 404, 410, 412, 423, 441, 475, 488, 495, 520, 529, 529, 563, 582, 587, 625, 724, 729], "ζ = 1/2": [72, 77, 87, 87, 88, 106, 108, 108, 110, 113, 118, 118, 129, 131, 147, 149, 150, 155, 156, 163, 164, 172, 176, 181, 184, 185, 189, 192, 194, 196, 208, 215, 230, 247, 252, 260, 265, 280, 286, 296, 305, 312, 314, 339, 339, 341, 380, 385, 401, 403, 409, 414, 424, 441, 474, 489, 509, 512, 528, 533, 579, 580, 584, 617, 725, 728]}, "(0, 0, ζ)": {"ζ = 0": [0, 0, 0, 94, 94, 96, 112, 114, 117, 117, 118, 118, 124, 140, 140, 154, 154, 156, 156, 161, 171, 172, 175, 175, 187, 197, 197, 199, 199, 214, 220, 220, 222, 231, 231, 263, 263, 275, 289, 289, 300, 300, 313, 334, 368, 368, 390, 390, 391, 395, 399, 412, 412, 430, 474, 474, 522, 525, 525, 543, 543, 583, 583, 632, 722, 724], "ζ = 3/4*": [64, 64, 82, 91, 93, 93, 104, 104, 111, 119, 119, 119, 133, 135, 135, 148, 148, 148, 159, 161, 161, 168, 176, 176, 182, 182, 197, 197, 199, 199, 209, 209, 233, 233, 256, 272, 272, 293, 294, 294, 307, 307, 316, 319, 341, 358, 358, 395, 395, 406, 416, 416, 416, 431, 482, 482, 510, 517, 517, 551, 551, 596, 596, 603, 724, 725], "ζ = 3/2": [83, 83, 95, 95, 95, 95, 117, 117, 117, 117, 123, 123, 131, 131, 131, 131, 148, 148, 162, 162, 173, 173, 173, 173, 183, 183, 183, 183, 200, 200, 214, 214, 214, 214, 284, 284, 284, 284, 285, 285, 321, 321, 339, 339, 339, 339, 362, 362, 408, 408, 408, 408, 429, 429, 504, 504, 504, 504, 541, 541, 583, 583, 583, 583, 728, 728]}}, "density_of_states": {"bin_width_cm-1": 40, "percent_of_modes": [0, 3, 13, 12, 15, 8, 6, 7, 5, 4, 8, 1, 5, 4, 4, 2, 0, 0, 3]}, "mean_frequency_cm-1": 285, "mean_frequency_by_element_cm-1": {"Na": 227, "Sr": 143, "Ta": 178, "O": 383}, "debye_temperature_of_the_mean_frequency_K": 547, "widest_gap_cm-1": 78, "branch_groups": [{"branches": 54, "range_cm-1": [0, 441], "kinetic_energy_percent": {"O": 45, "Sr": 33, "Na": 11, "Ta": 11}}, {"branches": 10, "range_cm-1": [467, 644], "kinetic_energy_percent": {"O": 97}}, {"branches": 2, "range_cm-1": [722, 729], "kinetic_energy_percent": {"O": 99}}], "zero_point_energy_meV_per_atom": 53.0, "vibrational_free_energy_meV_per_atom": {"50 K": 53, "100 K": 51, "200 K": 39, "298 K": 18, "600 K": -84, "1000 K": -276}, "vibrational_entropy_J_per_K_mol_atoms": {"50 K": 1.6, "100 K": 6.5, "200 K": 16.2, "298 K": 23.9, "600 K": 39.7, "1000 K": 52.0}, "isochoric_heat_capacity_J_per_K_mol_atoms": {"50 K": 4.0, "100 K": 10.4, "200 K": 17.6, "298 K": 20.8, "600 K": 23.7, "1000 K": 24.5}, "isochoric_specific_heat_at_298_K_J_per_g_K": 0.406, "mean_on_site_force_constant_N_per_m": {"Na": 78, "Sr": 122, "Ta": 494, "O": 162}, "rms_displacement_along_one_axis_at_298_K_Å": {"Na": 0.101, "Sr": 0.079, "Ta": 0.06, "O": 0.088}, "rms_displacement_along_one_axis_at_0_K_Å": {"Na": 0.061, "Sr": 0.039, "Ta": 0.027, "O": 0.059}, "rms_displacement_by_axis_at_298_K_Å": {"Na": {"c": 0.076, "perpendicular to c": 0.111}, "Sr": {"c": 0.078, "perpendicular to c": 0.079}, "Ta": {"c": 0.06, "perpendicular to c": 0.06}, "O": {"c": 0.083, "perpendicular to c": 0.09}}}, "ground_state": {"method": "r²SCAN", "program": "dft", "energy_above_hull_meV_per_atom": 0, "magnetic_order": "none"}, "notes_on_the_results": {"notes": ["The optical frequencies at Γ are without the shift of the longitudinal modes, which takes none above the highest.", "The zone's boundary is listed only where a wave doubles the cell. The softest mode there has 52% of its kinetic energy on Sr, 30% on Ta and 13% on O, and moves the atoms mostly perpendicular to c."]}, "run_times": {"this_property": ["r²SCAN single point, 15 runs (22 atoms, 32 k-points): 14 to 28 s each on 4 vCPUs (AMD EPYC), summing to 6.2 min.", "r²SCAN single point, 42 runs (44 atoms, 16 k-points): 14 to 20 s each on 16 vCPUs (AMD EPYC), summing to 12 min.", "r²SCAN DFPT permittivity and Born charges with their ground state (22 atoms, 32 k-points, further k-points of its own for the field's response): 15 s on 16 vCPUs (AMD EPYC).", "phonopy, phonon spectrum and thermal properties from given force constants (22 atoms): 5 s on 4 vCPUs (AMD EPYC).", "phonopy, phonon density of states from given force constants (22 atoms): 3 s on 4 vCPUs (AMD EPYC).", "phonopy, phonon dispersion from given force constants (22 atoms): 2 s on 4 vCPUs (AMD EPYC).", "Together these used 3.8 vCPU-hours."]}}